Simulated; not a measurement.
{"film": "TaN", "face": "ε-TaN(10-11)", "precursor": "Ta(CH3)3Cl2", "co_reactants": ["NH3", "H2"], "about": "A calculated cycle of thermal atomic layer deposition (ALD), in growth on one face of the film itself, so it says nothing of nucleation on another material. Its values are calculated, and use a measurement only where they say so. The precursor and the process may never have been tried, and volatility wasn't calculated. * marks an adsorbed species, (g) a gas and (s) a solid. Formulas show which atoms are joined, and no multiple bonds.", "caveat": "In rev-vdW-DF2's tests of this slab with Cl, CO and an adatom, a finer k-mesh than the energies' moved an energy of adsorption by up to 0.02 eV (0.7%), a wider cell (where the site was the same) by 0.006 eV (0.3%), and more held layers by 0.03 eV (1.1%), where the percentages are of those energies' mean size. Vibrations are taken on a rigid slab, so by the reduced mass the stretch of a bond to one of its N, other than H's, can be a quarter or more too low. The film is taken to be this form of the crystal, though it may grow in another, or be amorphous.", "series": ["Thermal ALD on ε-TaN(10-11) with NH3 and then H2, in which the metal's precursor changes", "Thermal ALD on ε-TaN(10-11) from Ta(CH3)3Cl2, in which the co-reactant changes", "Thermal ALD from Ta(CH3)3Cl2 and NH3 and then H2, in which the film or its face changes"], "conditions": "Ta(CH3)3Cl2 at 10 Pa for 2 s, then NH3 at 100 Pa for 10 s, then H2 at 100 Pa for 10 s, each followed by 5 s in vacuum.", "method": {"slab": "The slab was cut from the crystal at rev-vdW-DF2's lattice (a = 5.210, c = 2.913 Å), and is 9.2 Å thick, with its lowest 58% of atoms held and N outermost. In rev-vdW-DF2 it had the lowest surface energy of 12 endings with the film's own formula, of 4 low-index faces that aren't polar, each in its smallest cell.", "dft": "Plane-wave PAW DFT in our DFT code. Each adsorbed fragment and each step was calculated alone on a slab about 11 to 14 Å wide. Learned potentials proposed poses and paths, and rev-vdW-DF2 gave the structures and the adsorbates' harmonic vibrations. r²SCAN+rVV10, optB88-vdW and RPBE are single points on those. optB88-vdW is close kin to rev-vdW-DF2, so their agreement shows little. RPBE has no dispersion, and can leave a molecule unbound on those structures, which acts as a false barrier to its landing, so its kinetics means little for bulky precursors.", "network": "The steps were listed by rule: the loss of each ligand, the scissions of small fragments, chosen transfers of H and of ligands, and the ways to volatile products. A step outside that list may be faster. A metal complex or silane that any of our cycles doses is taken only in the pose in which it lands, even where a step makes it on the face. Some have a form that is lower by 0.2 to about 2 eV, so such a step can be far too slow. No step here joins C* to C2*, which can matter. On a nitride the metal can also take one NH3, or a fragment of it, which may have fewer H as ligands leave. It keeps that while its other ligands leave in one assumed order. The metal and its N then join a nitride as at a kink, bare or with one adsorbed O, or in the further run with one halogen, and nitrides can grow in every run. No N bridges two adsorbed metal atoms, and the slab's own N can be bonded to, but leaves only by way of the solid. An amine or a hydrazine gives the metal N only by breaking on the face. For crowding, species with only N, H and the metal count as a co-reactant's, whichever reactant brought their N.", "rates": "Harmonic transition-state theory, on the adsorbates' own modes less a saddle's lowest, with those under 50 cm⁻¹ raised to that, and ideal gases with their full entropy. There's no tunnelling, and equivalent paths count once. Diffusion and a molecule's landing in its adsorbed state are assumed to have no barrier. An atom joins or leaves a solid, with no barrier, as a bare adatom. On a flat face a lone one usually lies well above the solid, so the last ligand may leave more easily at a real step or island. A metal atom can also do so with one of the face's O, as at a kink, and in a further run with one halogen. Either can give etching, which may or may not be real. Where DFT's layers of a compound film's own elements, or of Al or Zn, gather into islands, atoms also pass straight between those and the solids, which can speed etching as well as growth, though a step's values are a lone adatom's. Other atoms first have to leave theirs.", "simulation": "Our own mean-field rate equations, with 15 sites a nm² and nothing fitted to measurements, ran from the clean face for up to 100 cycles. Residues can go on building up for thousands, so even a growth that isn't marked as still changing may later fall, or stop. By-products never return, one with a metal, Si or B but no C or H leaves no faster than its vapour pressure in that functional allows (where it isn't also a reactant, and the calculated solids and 100 Pa of O2 can make it up; RPBE's is often many powers of ten above the others', and can give false etching), and the face keeps its structure. In a cycle, residues stay on top and block the face, and a solid that their chemical potentials favour is only noted. The precursor was also run by itself, on the steps that all its cycles on this face share, and once more with its metal's carbides, nitrides, oxides and phosphides free to grow and one atomic layer of the film within reach. Any carbon of its own can also become graphite, with no barrier, in a third such run, and in no other. In those three its own O, and its N except on a nitride, are crowded as its other fragments are. No other solid has a surface of its own, so the model can miss the growth of an oxide that ends a real window. The cycles ended sooner only where they repeated exactly, or were very slow to integrate. Any others are marked as still changing if their deposit varied by over 5% plus 0.005 atoms a nm² in the last 30, unless they swing. A swing's mean can depend on the time steps. The metal and each calculated compound of the film's two elements can grow, with no barrier to nucleation or to mixing, though a bare metal atom reaches a compound only through its pure solid, and one atomic layer of the earlier film can react in each cycle, or in the whole of a reactant's run by itself. Many windows rest on that depth. Bare foreign adatoms that are under 1e-20 a site name no solid, unless the face also holds islands of them, or bare carbon chains.", "crowding": "A fragment's binding weakens as in DFT's layers of it, or of one with the same two or more atoms other than H, and steeply beyond the densest, which a small cell can make too sharp for a large ligand. Any other, and NH3, is raised by the layer's spreading pressure times its van der Waals footprint, and if it's volatile by at most its binding. Any attraction in DFT's layers is left out, unless single atoms gather into islands. A gas with a calculated vapour pressure counts as volatile above 1e-4 Pa, a sharp switch that can itself start or stop the growth. Only this cycle's own layers lend their curves, so another cycle on this face may crowd the same fragment differently. A molecule that may lie on top of the layer takes almost no room, so one that evaporates slowly can pile up past a layer. A metal complex's saddle is raised as its reactants are, and any other by the mean of its two sides. There are no hydrogen bonds between unlike species, so NH3 and H2O are hindered too much. In 5678 of our rev-vdW-DF2 calculations of a fragment or a saddle in a layer of another, made after this rule was chosen, the mean rise was 0.52 eV, and 0.80 eV by this rule, whose mean error was 0.50 eV (77% of the rises' mean size). 40% of those layers were of O, CO, Cl or F, and 75% on pure metals. A full layer can jam, since a step's products need their whole size in it, which can give a false lack of growth. Growth can be very sensitive to those sizes: making one residue 7% smaller cut one cycle's a hundredfold, and giving fragments that differ only in H their own sizes, in place of one, moved some onsets by over 200 K, in several functionals alike. The model also assumes that H crowds only H, that bare metal atoms crowd only each other, that a co-reactant's own O, N, halogen, Si, B, Al or Zn species crowd only each other (but for O beside a halide or oxide precursor), and that all the rest crowd each other. In DFT's layers those groups do crowd each other. The assumption stands in for a real layer's defects and for reactions on top of it, so the groups' amounts can add up to more than a real face holds. One further run has a single group."}, "checks_against_measurements": ["This model missed our pass mark against published processes (70% of each outcome right, and temperatures within 50 K, better than guessing their median and 75% in order). So did an earlier version, whose cases guided its changes. It ran at its own doses, on flat faces, and is fitted to no case, but wasn't built blind to any. Growth counted, self-limited or not, at any temperature that the paper tried, unless one foreign solid stayed favoured. The figures are rev-vdW-DF2's. Its new cases are too few for a pass. Of 6 processes that grew the metal, it grew it in 3, but all of those are just old cases with one more dose. In 6 that grew an oxide or a nitride, it grew no metal, but nothing else either. For 7 precursors, its temperatures of decomposition were a mean 219 K from the published ones (42% of the absolute temperature; +162 K with its sign), or 120 K (23%; +40 K) if their carbon can become graphite, against 85 K for guessing their median. Many of the published ones are only upper bounds, and one is disputed. On the old cases, which are no test of the changes, it grew the metal in 19 of the 24 that did (RPBE in 4, and rev-vdW-DF2 in 2 if every adsorbate crowds every other), and wrongly in 3 of the 11 that didn't. It was off by 78 K (16%; +58 K) in 18 lowest reported temperatures of growth, against 47 K for guessing, and by 267 K (50%; +255 K) in 8 of decomposition, or 126 K (24%; +37 K) with graphite, against 86 K. Temperatures outside 50 to 650 °C count as those ends, and without graphite 9 of the 15 precursors didn't decompose below 650 °C. Most of the processes that grew the metal burn the ligands of Ru, Rh or Ir, and none confirms the model's growth from a chloride, or of a silicide or an aluminide.", "The model also missed our pass mark on published processes for Co, Cu, Ni, Pt, W and four nitrides, with no silicide or aluminide among them. They were listed beforehand, but the model was then changed after runs on closely related cycles, and a few weren't calculated. In rev-vdW-DF2 it grew the metal in 13 of 15 that did (7 if every adsorbate crowds every other, and 4 in RPBE), though two of those were only a Cu precursor's own decomposition. The count stayed at 13 until more of nitrogen's steps were added, which made it 14, but that came after these results had been seen, so the gain is no test. It grew the metal in just 2 of 12 more that had been set aside as poorer tests. It grew a conducting nitride in 2 of 10 that did, and only from 450 °C. Of 28 that gave an oxide, another nitride or nothing, it wrongly grew the conductor in 11 (4 with that crowding), and nothing in 14. With O₂ or O₃ as the only co-reactant, all 12 processes of Co, Cu, Ni and W really gave oxides, but it gave the metal in 7. It was off by a mean 122 K (23% of the absolute temperature; +89 K with its sign) in 11 lowest reported temperatures of growth, most of all on the nitrides, against 79 K for guessing their median. In 11 temperatures of decomposition, many only bounds and none on Cu or Ni, it was off by 264 K (51%; +264 K), or 135 K (26%; +84 K) with graphite, against 66 K. Those figures count as 650 °C the 2 that didn't grow below that, and the 7 that didn't decompose (1 with graphite).", "Against the tabulated enthalpies of 26 whole reactions of 12 precursors (halides, carbonyls and RuO₄), for each molecule of precursor, the mean absolute error was 1.57 eV (47% of the mean size) in rev-vdW-DF2, 1.59 (47%) in r²SCAN+rVV10, 1.94 (57%) in optB88-vdW and 1.76 (52%) in RPBE. Every one was too far uphill in every method, so the methods' spread doesn't show this error. VASP repeated three of them in all but RPBE, and was a further 0.05 to 0.36 eV uphill (2% to 13% of the error). In rev-vdW-DF2, 93 differences between them of over 0.3 eV (5.1 on average) were 15% off, and 95% had the right sign. So rev-vdW-DF2 missed our pass mark (0.5 eV and 15%). For 3 that burn two precursors' ligands, the mean absolute error was 5.53 eV (8.9% of the mean size) in rev-vdW-DF2, 4.46 (7.1%) in r²SCAN+rVV10, 5.67 (9.1%) in optB88-vdW and 4.88 (7.8%) in RPBE. So rev-vdW-DF2 missed our pass mark (the same).", "Against 15 barriers of small molecules on Ru, Rh, Ir and NiAl, derived from measurements (three are those of functionals that match molecular beams, one of them RPBE), the mean absolute error was 0.41 eV (46% of the mean size) in rev-vdW-DF2, 0.50 (55%) in r²SCAN+rVV10, 0.35 (39%) in optB88-vdW and 0.16 (18%) in RPBE. On average rev-vdW-DF2 put the 7 from the gas 0.56 eV (77%) too low, the 5 splittings on the surface 0.29 eV (31%) too low and the 3 recombinations 0.28 eV (22%) too high. In rev-vdW-DF2, 29 differences between them of over 0.2 eV (0.87 on average) were 58% off, and 86% had the right sign. So rev-vdW-DF2 missed our pass mark (0.2 eV and 25%, with differences under 50% off and 85% right in sign). RPBE met it. Trends between faces are barely tested. No measured case had a halogen, a precursor or a large ligand, or was on Mo or a silicide.", "Against 9 binding energies of H, O and small molecules on Ru, Rh and Ir, derived from measurements, the mean absolute error was 0.33 eV (29% of the mean size) in rev-vdW-DF2, 0.49 (43%) in r²SCAN+rVV10, 0.33 (29%) in optB88-vdW and 0.29 (25%) in RPBE. In rev-vdW-DF2, all of them were too strong. RPBE's error is mostly that of NH₃ and two alkanes, which it binds too weakly or not at all. In rev-vdW-DF2, 7 differences between them of over 0.2 eV (0.61 on average) were 25% off, and 100% had the right sign. So rev-vdW-DF2 missed our pass mark (0.2 eV and 25%, with differences under 50% off and 85% right in sign). Trends between faces are barely tested. No measured case had a halogen, a precursor or a large ligand, or was on Mo or a compound."], "this_network": {"fragments": 80, "steps": {"with a saddle": 144, "with no saddle on their lowest proposed path": 5, "with an estimated top": 16, "dropped, since a fragment of theirs falls apart by itself": 4}, "layers": 13}, "how_steps_are_given": "Each functional's list is the reaction energy and the barrier (electronic, in eV), and log10 of the rate constant per second at 200, 300 and 400 °C. All are for the bare face, and count from reactants that lie apart, so crowding changes them. A rate is the constant times each reactant's coverage, and a landing's is for one site at its dose's pressure. The bonds and the prefactor are rev-vdW-DF2's, and the prefactor goes with the electronic barrier at 300 °C. The lists of fastest steps rank only scissions, chosen transfers and desorption, and not additions or most other reverse steps, which may be faster.", "cycle": {"simulation": "rev-vdW-DF2's at 350 °C", "outcome": "self-limited growth; a dose converts or removes nearly all of the main solid within reach, so the amounts may depend on that assumed depth", "its last cycle's balance for each Ta atom, to two figures, without traces but with side reactions, which an endless supply of gas can make huge": "Ta(CH3)3Cl2(g) + 260 NH3(g) → 0.0073 Ta4N5(s) + 0.045 Ta5N6(s) + 0.74 TaN(s) + 0.062 C2H4(g) + 0.39 C2H2(g) + 390 H2(g) + 130 N2(g) + 2.1 CH4(g) + 2 HCl(g)", "doubt": "For its gases to leave at 350 °C, the model's crowding has to weaken their binding: HCl's by at least 1.4 eV and C2H2's by at least 1.4 eV. On a real face they may stay, or react in another way.", "route": "One closed route along that cycle's net flows, for one unit of TaN. Others run beside it, so its net reaction needn't be the balance.", "net": {"reaction": "Ta(CH3)3Cl2(g) + H2(g) + NH3(g) → TaN(s) + 3 CH4(g) + 2 HCl(g)", "electronic energy, and free energy at 200, 300 and 400 °C with each gas at 1 bar, in eV": {"rev-vdW-DF2": [-2.67, -3.57, -3.74, -3.91], "r²SCAN+rVV10": [-2.63, -3.53, -3.7, -3.87], "optB88-vdW": [-2.5, -3.4, -3.57, -3.74], "RPBE": [-2.23, -3.12, -3.29, -3.46]}, "agreement": "The functionals agree on the sign at 300 °C, where they differ by up to 0.45 eV, or 13% of its mean size."}, "doses": [{"dose": "Ta(CH3)3Cl2", "sum": "Ta(CH3)3Cl2(g) + N* → TaN(s) + 1/2 H2(g) + 2 HCl(g) + 3 CH2*", "steps": [{"step": "Ta(CH3)3Cl2(g) → Ta(CH3)3Cl2*", "rev-vdW-DF2": [-3.46, 0.0, 3.7, 3.6, 3.6], "r²SCAN+rVV10": [-3.8, 0.0, 3.7, 3.6, 3.6], "optB88-vdW": [-3.51, 0.0, 3.7, 3.6, 3.6], "RPBE": [-1.54, 0.0, 3.7, 3.6, 3.6]}, {"step": "Ta(CH3)3Cl2* → Ta(CH3)2Cl2* + CH3*", "note": "In DFT further bonds parted beyond its top.", "rev-vdW-DF2": [-1.11, 0.09, 12.2, 12.4, 12.5], "r²SCAN+rVV10": [-1.2, 0.03, 12.8, 12.8, 12.9], "optB88-vdW": [-1.08, 0.02, 12.9, 12.9, 12.9], "RPBE": [-1.01, 0.0, 13.0, 13.1, 13.1], "bonds_at_the_saddle": "Ta–C 2.99 Å", "log10_prefactor": 13.1}, {"step": "Ta(CH3)2Cl2* → Ta(CH3)Cl2* + CH3*", "rev-vdW-DF2": [-0.59, 0.33, 10.8, 11.4, 11.8], "r²SCAN+rVV10": [-0.65, 0.33, 10.8, 11.4, 11.8], "optB88-vdW": [-0.69, 0.25, 11.7, 12.1, 12.4], "RPBE": [-0.92, 0.17, 12.5, 12.8, 13.0], "bonds_at_the_saddle": "Ta–C 3.09 Å", "log10_prefactor": 14.3}, {"step": "Ta(CH3)Cl2* + N* → Ta(CH3)NCl2*", "rev-vdW-DF2": [-0.78, 0.38, 7.6, 8.4, 8.9], "r²SCAN+rVV10": [-0.8, 0.48, 6.5, 7.5, 8.1], "optB88-vdW": [-0.77, 0.42, 7.2, 8.0, 8.6], "RPBE": [-0.75, 0.47, 6.7, 7.6, 8.2], "bonds_at_the_saddle": "Ta–N 3.41 Å", "log10_prefactor": 11.7}, {"step": "Ta(CH3)NCl2* → TaNCl2* + CH3*", "rev-vdW-DF2": [-0.52, 0.49, 7.5, 8.4, 9.0], "r²SCAN+rVV10": [-0.59, 0.59, 6.4, 7.5, 8.2], "optB88-vdW": [-0.55, 0.56, 6.8, 7.8, 8.5], "RPBE": [-0.6, 0.69, 5.4, 6.7, 7.5], "bonds_at_the_saddle": "Ta–C 3.19 Å", "log10_prefactor": 12.7}, {"step": "TaNCl2* → TaNCl* + Cl*", "note": "Its lowest proposed path had no saddle. Any further barrier is the height of a pose on that path over the lowest one.", "rev-vdW-DF2": [-0.12, 9.0, 9.6, 10.1], "r²SCAN+rVV10": [-0.09, 0.42, 8.2, 9.0, 9.5], "optB88-vdW": [-0.06, 0.39, 8.5, 9.2, 9.7], "RPBE": [-0.1, 0.43, 8.1, 8.9, 9.5], "log10_prefactor": 12.7}, {"step": "TaNCl* → TaN* + Cl*", "rev-vdW-DF2": [0.15, 0.54, 6.5, 7.5, 8.2], "r²SCAN+rVV10": [0.17, 0.54, 6.5, 7.5, 8.2], "optB88-vdW": [0.07, 0.46, 7.4, 8.3, 8.9], "RPBE": [0.31, 0.61, 5.7, 6.9, 7.7], "bonds_at_the_saddle": "Ta–Cl 3.21 Å", "log10_prefactor": 12.3}, {"step": "TaN* → TaN(s), as at a kink, with no saddle by assumption", "reaction_energy_eV": {"rev-vdW-DF2": -1.39, "r²SCAN+rVV10": -1.53, "optB88-vdW": -1.29, "RPBE": -1.14}}, {"step": "CH3* → CH2* + H*", "times": "3", "rev-vdW-DF2": [-0.65, 0.55, 7.3, 8.1, 8.7], "r²SCAN+rVV10": [-0.64, 0.57, 7.0, 7.9, 8.5], "optB88-vdW": [-0.59, 0.62, 6.5, 7.5, 8.2], "RPBE": [-0.4, 0.72, 5.5, 6.6, 7.4], "bonds_at_the_saddle": "C–H 1.47 Å", "log10_prefactor": 12.9}, {"step": "Cl* + H* → HCl(g)", "times": "2", "note": "No minimum was found for HCl*, whose pieces stand for it.", "rev-vdW-DF2": [3.45, 3.45, -20.7, -14.4, -10.0], "r²SCAN+rVV10": [3.73, 3.73, -23.7, -16.8, -12.0], "optB88-vdW": [3.53, 3.53, -21.5, -15.0, -10.5], "RPBE": [2.86, 2.86, -14.4, -9.2, -5.5], "log10_prefactor": 16.0}, {"step": "2 H* → H2(g)", "times": "1/2", "note": "No minimum was found for H2*, whose pieces stand for it.", "rev-vdW-DF2": [1.92, 1.92, -4.5, -1.0, 1.4], "r²SCAN+rVV10": [2.09, 2.09, -6.3, -2.5, 0.2], "optB88-vdW": [1.9, 1.9, -4.3, -0.9, 1.6], "RPBE": [1.61, 1.61, -1.2, 1.7, 3.8], "log10_prefactor": 15.9}]}, {"dose": "NH3", "sum": "NH3(g) → 3/2 H2(g) + N*", "steps": [{"step": "NH3(g) → NH3*", "rev-vdW-DF2": [-1.69, 0.0, 5.3, 5.2, 5.2], "r²SCAN+rVV10": [-1.84, 0.0, 5.3, 5.2, 5.2], "optB88-vdW": [-1.72, 0.0, 5.3, 5.2, 5.2], "RPBE": [-1.22, 0.0, 5.3, 5.2, 5.2]}, {"step": "NH3* → NH2* + H*", "rev-vdW-DF2": [-1.23, 0.82, 5.1, 6.3, 7.1], "r²SCAN+rVV10": [-1.3, 0.83, 4.9, 6.1, 7.0], "optB88-vdW": [-1.26, 0.85, 4.7, 6.0, 6.9], "RPBE": [-1.04, 0.94, 3.7, 5.2, 6.2], "bonds_at_the_saddle": "N–H 1.40 Å", "log10_prefactor": 13.4}, {"step": "NH2* → NH* + H*", "rev-vdW-DF2": [-0.64, 1.0, 4.3, 5.8, 6.9], "r²SCAN+rVV10": [-0.66, 1.03, 3.9, 5.5, 6.7], "optB88-vdW": [-0.66, 1.06, 3.6, 5.3, 6.5], "RPBE": [-0.55, 1.1, 3.2, 4.9, 6.2], "bonds_at_the_saddle": "N–H 1.44 Å", "log10_prefactor": 14.6}, {"step": "NH* → H* + N*", "rev-vdW-DF2": [-0.04, 1.58, -2.6, 0.1, 2.0], "r²SCAN+rVV10": [-0.03, 1.64, -3.1, -0.3, 1.6], "optB88-vdW": [-0.07, 1.62, -3.0, -0.2, 1.8], "RPBE": [-0.02, 1.62, -2.9, -0.2, 1.8], "bonds_at_the_saddle": "N–H 1.46 Å", "log10_prefactor": 14.1}, {"step": "2 H* → H2(g)", "times": "3/2", "values": "as above"}]}, {"dose": "H2", "sum": "3 H2(g) + 3 CH2* → 3 CH4(g)", "steps": [{"step": "H2(g) → 2 H*", "times": "3", "note": "No minimum was found for H2*, whose pieces stand for it.", "rev-vdW-DF2": [-1.92, 0.0, 5.8, 5.7, 5.7], "r²SCAN+rVV10": [-2.09, 0.0, 5.8, 5.7, 5.7], "optB88-vdW": [-1.9, 0.0, 5.8, 5.7, 5.7], "RPBE": [-1.61, 0.0, 5.8, 5.7, 5.7]}, {"step": "CH2* + H* → CH3*", "times": "3", "rev-vdW-DF2": [0.65, 1.2, 0.2, 2.4, 4.0], "r²SCAN+rVV10": [0.64, 1.21, 0.0, 2.3, 3.9], "optB88-vdW": [0.59, 1.21, 0.1, 2.4, 4.0], "RPBE": [0.4, 1.12, 1.0, 3.1, 4.6], "bonds_at_the_saddle": "C–H 1.47 Å", "log10_prefactor": 13.0}, {"step": "CH3* + H* → CH4*", "times": "3", "rev-vdW-DF2": [0.82, 1.14, 0.9, 3.0, 4.5], "r²SCAN+rVV10": [0.89, 1.2, 0.2, 2.5, 4.0], "optB88-vdW": [0.85, 1.21, 0.1, 2.4, 4.0], "RPBE": [0.73, 1.13, 1.0, 3.1, 4.6], "bonds_at_the_saddle": "C–H 1.44 Å", "log10_prefactor": 13.0}, {"step": "CH4* → CH4(g)", "times": "3", "rev-vdW-DF2": [0.44, 0.44, 10.2, 10.8, 11.2], "r²SCAN+rVV10": [0.54, 0.54, 9.0, 9.9, 10.4], "optB88-vdW": [0.46, 0.46, 9.9, 10.6, 11.1], "RPBE": [0.02, 0.02, 13.0, 13.1, 13.1], "log10_prefactor": 14.6}]}]}, "competing_reactions": {"fastest_steps_of_each_reactant_and_ligand": {"Ta(CH3)3Cl2*": [{"step": "Ta(CH3)3Cl2* → Ta(CH3)3Cl* + Cl*, with no saddle by assumption", "note": "Many starts of Ta(CH3)3Cl2* fell apart as they relaxed on the learned potential PET-MAD, so the simulation lets it split and rejoin with no saddle, beside any path that has one. DFT didn't test that.", "reaction_energy_eV": {"rev-vdW-DF2": -1.34, "r²SCAN+rVV10": -1.46, "optB88-vdW": -1.36, "RPBE": -1.46}}, {"step": "Ta(CH3)3Cl2* → Ta(CH3)2Cl2* + CH3*", "values": "as above"}, {"step": "Ta(CH3)3Cl2* → Ta(CH3)3Cl* + Cl*", "rev-vdW-DF2": [-1.34, 0.24, 10.4, 10.8, 11.1], "r²SCAN+rVV10": [-1.46, 0.23, 10.5, 10.9, 11.2], "optB88-vdW": [-1.36, 0.21, 10.7, 11.1, 11.4], "RPBE": [-1.46, 0.2, 10.8, 11.2, 11.4], "bonds_at_the_saddle": "Ta–Cl 2.92 Å", "log10_prefactor": 13.0}, {"step": "Ta(CH3)3Cl2* → Ta(CH3)3Cl2(g)", "rev-vdW-DF2": [3.46, 3.46, -15.9, -9.6, -5.3], "r²SCAN+rVV10": [3.8, 3.8, -19.5, -12.6, -7.7], "optB88-vdW": [3.51, 3.51, -16.5, -10.1, -5.6], "RPBE": [1.54, 1.54, 4.5, 7.2, 9.1], "log10_prefactor": 20.8}], "NH3*": [{"step": "NH3* + N* → NH2* + NH*", "rev-vdW-DF2": [-1.19, 0.25, 10.9, 11.1, 11.2], "r²SCAN+rVV10": [-1.27, 0.26, 10.7, 11.0, 11.1], "optB88-vdW": [-1.19, 0.29, 10.4, 10.7, 10.9], "RPBE": [-1.02, 0.39, 9.4, 9.8, 10.2], "bonds_at_the_saddle": "N–H 1.34 Å, N–H 1.34 Å", "log10_prefactor": 13.2}, {"step": "NH3* + NH* → 2 NH2*", "rev-vdW-DF2": [-0.59, 0.72, 5.4, 6.5, 7.2], "r²SCAN+rVV10": [-0.64, 0.74, 5.2, 6.3, 7.1], "optB88-vdW": [-0.6, 0.77, 4.8, 6.0, 6.9], "RPBE": [-0.49, 0.88, 3.7, 5.1, 6.1], "bonds_at_the_saddle": "N–H 1.34 Å, H–N 1.35 Å", "log10_prefactor": 12.8}, {"step": "NH3* → NH2* + H*", "values": "as above"}, {"step": "NH3* → NH3(g)", "rev-vdW-DF2": [1.69, 1.69, -1.3, 1.6, 3.6], "r²SCAN+rVV10": [1.84, 1.84, -3.0, 0.2, 2.5], "optB88-vdW": [1.72, 1.72, -1.6, 1.3, 3.4], "RPBE": [1.22, 1.22, 3.7, 5.7, 7.1], "log10_prefactor": 16.4}], "CH3*": [{"step": "CH3* → CH2* + H*", "values": "as above"}, {"step": "CH3* → CH3(g)", "rev-vdW-DF2": [2.75, 2.75, -12.4, -7.5, -4.1], "r²SCAN+rVV10": [2.74, 2.74, -12.2, -7.4, -4.0], "optB88-vdW": [2.77, 2.77, -12.6, -7.7, -4.2], "RPBE": [2.31, 2.31, -7.7, -3.7, -0.8], "log10_prefactor": 16.7}]}, "the_precursor_alone": {"about": "One dose and purge of the precursor on the clean face at 400 °C, in rev-vdW-DF2's simulation.", "gases_given_off_less_taken_up_per_nm2": {"H2(g)": 32, "C2H2(g)": 11, "Ta(CH3)3Cl2(g)": -9.7, "TaCl5(g)": 3.8, "CH4(g)": 0.25, "C2H4(g)": 0.19, "HCl(g)": 0.12}, "left_on_each_nm2": {"C2*": 3.6, "H*": 0.15}, "doubt": "For its gases to leave at 400 °C, the model's crowding has to weaken their binding: C2H2's by at least 1.2 eV and TaCl5's by at least 1.6 eV. On a real face they may stay, or react in another way.", "one_of_its_routes": "3/5 TaN(s) + Ta(CH3)3Cl2(g) → 3/5 Ta2N(s) + 2/5 TaCl5(g) + 3/2 C2H2(g) + 3 H2(g)", "steps": [{"step": "Ta(CH3)3Cl2(g) → Ta(CH3)3Cl2*", "values": "as above"}, {"step": "Ta(CH3)3Cl2* → Ta(CH3)2Cl2* + CH3*", "values": "as above"}, {"step": "Ta(CH3)2Cl2* → Ta(CH3)Cl2* + CH3*", "values": "as above"}, {"step": "Ta(CH3)Cl2* → Ta(CH3)Cl* + Cl*", "rev-vdW-DF2": [-0.55, 0.18, 9.9, 10.3, 10.6], "r²SCAN+rVV10": [-0.51, 0.26, 9.1, 9.6, 10.0], "optB88-vdW": [-0.51, 0.22, 9.5, 9.9, 10.3], "RPBE": [-0.56, 0.29, 8.8, 9.4, 9.8], "bonds_at_the_saddle": "Ta–Cl 3.21 Å", "log10_prefactor": 11.9}, {"step": "Ta(CH3)Cl* → TaCl* + CH3*", "rev-vdW-DF2": [0.09, 0.63, 6.8, 7.9, 8.7], "r²SCAN+rVV10": [0.06, 0.59, 7.3, 8.3, 9.0], "optB88-vdW": [0.02, 0.6, 7.1, 8.2, 8.9], "RPBE": [-0.03, 0.69, 6.2, 7.4, 8.3], "bonds_at_the_saddle": "Ta–C 3.04 Å", "log10_prefactor": 13.5}, {"step": "TaCl* → Ta* + Cl*", "times": "3/5", "rev-vdW-DF2": [0.49, 0.74, 4.4, 5.8, 6.8], "r²SCAN+rVV10": [0.55, 0.79, 3.9, 5.3, 6.4], "optB88-vdW": [0.49, 0.73, 4.6, 5.9, 6.9], "RPBE": [0.77, 0.92, 2.5, 4.2, 5.4], "bonds_at_the_saddle": "Ta–Cl 3.13 Å", "log10_prefactor": 12.3}, {"step": "TaCl* + Cl* → TaCl2*", "times": "2/5", "rev-vdW-DF2": [0.27, 0.49, 7.2, 8.1, 8.7], "r²SCAN+rVV10": [0.28, 0.47, 7.4, 8.3, 8.9], "optB88-vdW": [0.3, 0.51, 7.0, 7.9, 8.6], "RPBE": [0.3, 0.58, 6.2, 7.3, 8.1], "bonds_at_the_saddle": "Ta–Cl 3.07 Å", "log10_prefactor": 12.4}, {"step": "TaCl2* + Cl* → TaCl3*", "times": "2/5", "rev-vdW-DF2": [0.51, 0.76, 4.4, 5.8, 6.8], "r²SCAN+rVV10": [0.54, 0.82, 3.8, 5.3, 6.4], "optB88-vdW": [0.47, 0.75, 4.5, 5.9, 6.9], "RPBE": [0.56, 0.86, 3.4, 5.0, 6.1], "bonds_at_the_saddle": "Ta–Cl 3.25 Å", "log10_prefactor": 12.5}, {"step": "TaCl3* + Cl* → TaCl4*", "times": "2/5", "rev-vdW-DF2": [0.67, 0.86, 3.0, 4.6, 5.7], "r²SCAN+rVV10": [0.73, 0.95, 2.1, 3.8, 5.0], "optB88-vdW": [0.72, 0.91, 2.5, 4.2, 5.4], "RPBE": [0.79, 0.95, 2.0, 3.8, 5.0], "bonds_at_the_saddle": "Ta–Cl 3.22 Å", "log10_prefactor": 12.2}, {"step": "TaCl4* + Cl* → TaCl5*, with no saddle by assumption", "times": "2/5", "note": "Many starts of TaCl5* fell apart as they relaxed on the learned potential PET-MAD, so the simulation lets it split and rejoin with no saddle, beside any path that has one. DFT didn't test that.", "reaction_energy_eV": {"rev-vdW-DF2": 1.78, "r²SCAN+rVV10": 1.93, "optB88-vdW": 1.76, "RPBE": 1.73}}, {"step": "TaCl5* → TaCl5(g)", "times": "2/5", "rev-vdW-DF2": [4.15, 4.15, -25.9, -18.3, -13.1], "r²SCAN+rVV10": [4.55, 4.55, -30.1, -21.8, -16.1], "optB88-vdW": [4.25, 4.25, -26.9, -19.2, -13.8], "RPBE": [2.21, 2.21, -5.2, -1.3, 1.4], "log10_prefactor": 18.2}, {"step": "CH3* → CH2* + H*", "times": "3", "values": "as above"}, {"step": "CH2* → CH* + H*", "times": "3/2", "rev-vdW-DF2": [-0.75, 0.37, 9.6, 10.2, 10.6], "r²SCAN+rVV10": [-0.84, 0.37, 9.6, 10.2, 10.6], "optB88-vdW": [-0.77, 0.36, 9.7, 10.3, 10.7], "RPBE": [-0.71, 0.38, 9.5, 10.1, 10.6], "bonds_at_the_saddle": "C–H 1.66 Å", "log10_prefactor": 13.5}, {"step": "CH2* + CH* → CH2CH*", "times": "3/2", "rev-vdW-DF2": [0.55, 1.72, -5.7, -2.4, -0.1], "r²SCAN+rVV10": [0.57, 1.85, -7.1, -3.6, -1.1], "optB88-vdW": [0.64, 1.67, -5.2, -2.0, 0.2], "RPBE": [0.74, 1.65, -4.9, -1.8, 0.4], "bonds_at_the_saddle": "C–C 2.55 Å", "log10_prefactor": 12.7}, {"step": "CH2CH* → C2H2* + H*", "times": "3/2", "rev-vdW-DF2": [-0.9, 0.38, 9.9, 10.6, 11.0], "r²SCAN+rVV10": [-0.91, 0.44, 9.3, 10.0, 10.6], "optB88-vdW": [-0.94, 0.33, 10.5, 11.0, 11.4], "RPBE": [-0.94, 0.32, 10.6, 11.1, 11.5], "bonds_at_the_saddle": "C–H 1.74 Å", "log10_prefactor": 13.9}, {"step": "C2H2* → C2H2(g)", "times": "3/2", "rev-vdW-DF2": [3.64, 3.64, -21.1, -14.5, -9.8], "r²SCAN+rVV10": [3.97, 3.97, -24.6, -17.4, -12.3], "optB88-vdW": [3.6, 3.6, -20.7, -14.1, -9.5], "RPBE": [2.92, 2.92, -13.5, -8.1, -4.4], "log10_prefactor": 17.5}, {"step": "2 H* → H2(g)", "times": "3", "values": "as above"}, {"step": "Ta* → Ta(s)", "times": "3/5", "reaction_energy_eV": {"rev-vdW-DF2": -1.59, "r²SCAN+rVV10": -1.78, "optB88-vdW": -1.56, "RPBE": -1.72}}, {"step": "2 TaN(s) → Ta2N(s) + N*", "times": "3/10", "reaction_energy_eV": {"rev-vdW-DF2": 0.68, "r²SCAN+rVV10": 0.75, "optB88-vdW": 0.69, "RPBE": 0.36}}, {"step": "4/5 Ta(s) + N* → 1/5 Ta4N5(s)", "times": "3/4", "reaction_energy_eV": {"rev-vdW-DF2": -0.67, "r²SCAN+rVV10": -0.7, "optB88-vdW": -0.65, "RPBE": -0.39}}, {"step": "1/3 Ta4N5(s) → 2/3 Ta2N(s) + N*", "times": "9/20", "reaction_energy_eV": {"rev-vdW-DF2": 0.13, "r²SCAN+rVV10": 0.13, "optB88-vdW": 0.16, "RPBE": -0.11}}]}, "by_thermodynamics": {"about": "Each reactant's most favourable overall reaction by itself or with the film, whatever its rate, among the calculated solids and this network's gases, by rev-vdW-DF2's free energy at 300 °C.", "Ta(CH3)3Cl2": {"reaction": "Ta(CH3)3Cl2(g) → 3/5 TaC(s) + 3/20 C(s) + 2/5 TaCl5(g) + 9/4 CH4(g)", "electronic energy, and free energy at 200, 300 and 400 °C with each gas at 1 bar, in eV": {"rev-vdW-DF2": [-2.52, -3.25, -3.4, -3.54], "r²SCAN+rVV10": [-2.43, -3.16, -3.31, -3.45], "optB88-vdW": [-2.39, -3.12, -3.26, -3.4], "RPBE": [-2.28, -3.01, -3.16, -3.29]}, "agreement": "The functionals agree on the sign at 300 °C, where they differ by up to 0.24 eV, or 7% of its mean size."}, "NH3": {"reaction": "5 TaN(s) + NH3(g) → Ta5N6(s) + 3/2 H2(g)", "electronic energy, and free energy at 200, 300 and 400 °C with each gas at 1 bar, in eV": {"rev-vdW-DF2": [-0.01, -0.57, -0.62, -0.67], "r²SCAN+rVV10": [0.12, -0.44, -0.49, -0.54], "optB88-vdW": [-0.15, -0.71, -0.76, -0.81], "RPBE": [0.42, -0.15, -0.19, -0.25]}, "agreement": "The functionals agree on the sign at 300 °C, where they differ by up to 0.57 eV, or 111% of its mean size."}, "H2": "none"}, "decomposition_in_the_gas": {"method": "Single points in Gaussian bases in our DFT code, on PBE0-D3(BJ) structures, for the single steps that a search with the learned potential OrbMol-v2 found likeliest. Saddles have transition-state theory's rates, and bonds that break without one a ceiling, from rejoining at every collision. The rates are for 10 Pa of the vapour in 100 Pa of N2, and are forward ones alone, so less is lost where the products rejoin. Surfaces, chains and routes of several steps aren't counted, and can be far faster. Against 5 measured rates of silanes' and aluminium alkyls' eliminations at high pressure, the rates were off by a mean factor of 18.1 in ωB97M-V, 19.8 in PBE0-D3(BJ) and 86.0 in r²SCAN-D4. As free-energy barriers, in ωB97M-V, 8 differences between them of over 0.2 eV (0.68 on average) were 29% off, and 100% had the right sign. So ωB97M-V missed our pass mark (tenfold, with differences under 50% off and 85% right in sign). No transition metal's rate was checked, nor the slowing at low pressure. These rates aren't in the simulation.", "Ta(CH3)3Cl2": {"fastest_at_400_°C": "Ta(CH3)3Cl2 → Ta(CH2)(CH3)Cl2 + CH4", "doubts": ["The total lacks Ta(CH3)3Cl2 → Ta(CH3)Cl2 + C2H6, which has no rate but may be faster."], "log10 of the calculated channels' forward rate per second at 200, 300 and 400 °C": {"ωB97M-V": [-5.2, -1.8, 0.7], "PBE0-D3(BJ)": [-3.7, -0.6, 1.6], "r²SCAN-D4": [-3.6, -0.5, 1.7], "ωB97M(2)": [-4.0, -0.9, 1.4], "CCSD(T)": [-3.5, -0.4, 1.7]}}, "NH3": {"fastest_at_400_°C": "NH3 → NH2 + H", "log10 of a ceiling on the calculated channels' forward rate per second at 200, 300 and 400 °C": {"ωB97M-V": [-38.2, -29.6, -23.6], "PBE0-D3(BJ)": [-36.8, -28.6, -22.7], "r²SCAN-D4": [-36.3, -28.1, -22.3], "ωB97M(2)": [-38.4, -29.8, -23.8], "CCSD(T)": [-37.9, -29.4, -23.5]}}, "H2": {"fastest_at_400_°C": "H2 → 2 H", "log10 of a ceiling on the calculated channels' forward rate per second at 200, 300 and 400 °C": {"ωB97M-V": [-39.8, -31.6, -25.8], "PBE0-D3(BJ)": [-38.0, -30.1, -24.5], "r²SCAN-D4": [-39.4, -31.3, -25.6], "ωB97M(2)": [-39.8, -31.6, -25.8], "CCSD(T)": [-40.2, -31.9, -26.1]}}}}, "simulated_growth": {"about": "Simulated every 25 °C. Growth is the metal's atoms a nm² in the last cycle, and counts from 0.15. It's unlimited, as in chemical vapour deposition, if it's over 30 or if a dose of the precursor by itself still deposits over a quarter as much after 200 to 1,900 s of it, on the shared steps, which lack any traps or routes that this cycle's add. That deposit may then still be changing, by tenfold or more. What one reactant deposits otherwise is named at about that share, and etching is a net loss of the metal. Such rates assume an endless supply of gas. Self-limited growth needn't be saturated, since the cycle may clear the residues that stop a reactant by itself. A window is where growth is self-limited, the metal's share of the deposit is within 9 at.% of the film's, the precursor doesn't go on depositing with its residues, and no foreign solid is named. One is named only if it's favoured at the end of every dose (in unlimited growth, of the precursor's), among the elements and the incomplete set of compounds, nearly all binary, that were calculated. The face also has to hold over one atom a nm² of each of its foreign elements, even if only in whole ligands, so a solid may be favoured within a window too. Of several, the one that gains most for each of its atoms is named, though another may be more stable. Where the cycles swing, and no solid passes that test in all of them, one that passes it in over half of them is named. Wherever growth passed those tests as self-limited, up to five cycles were also run with the precursor's dose 100 times as long, and likewise with that of any co-reactant with Al or Zn. The precursor's part of a deposit is its metal, and that co-reactant's is all the rest. Unless that part was then under 4.5 atoms a nm², or under 7.5 times the usual growth, whole runs followed with the dose 10 and 100 times as long, and one that swings gives its mean. A rise from one length to the next is steep if each usual dose's length adds over 0.15 atoms a nm², and over a quarter of the usual growth. Growth doesn't count as self-limited where that part passes 45 atoms a nm² (80 for the precursor on a metal, with a co-reactant of Si or B, or with one of Al or Zn where the precursor alone deposits under 0.15) with or after a steep rise, even if it then levels off. Where the hundredfold dose gave under 45, but over 13.5 and over 22.5 times the usual growth, a dose 1,000 times as long was run too, which counts only if its own rise is steep. All those runs start from the clean face, which a longer dose can poison sooner, so a rise can be missed. The amounts are given up to 400 °C, and not for the further runs. All four functionals put every checked deposition from a halide, a carbonyl or RuO4 too far uphill, by about half of its enthalpy's mean size, so a lack of growth, or etching, may be false even where they agree.", "doubt": "On a nitride the model has only some of the states through which a real cycle may run, and the metal has to lose its halogens and organic ligands before it joins the film. That can decide the outcome, so a lack of growth may be false. In rev-vdW-DF2 a deposit of another composition grows at 250 °C, which doesn't count as the film. At 250 °C the solids gain 1.5 N for each Ta. At 275 °C in rev-vdW-DF2; 325 °C in r²SCAN+rVV10; 350 to 425 °C in optB88-vdW the deposit has over 1.25 N for each Ta, so it's partly or wholly a higher nitride, though within 9 at.% of TaN. Any metal from the precursor by itself grows at this compound face's rates, though it would soon cover the face, so such growth may be false. The precursor's carbon has no sink in the model's main runs, so any that stays shuts the face, and limits the growth by assumption. A lack of deposition by the precursor alone, or a window's upper end, is therefore no sign that it's stable. In the other limit, if its carbon can also become graphite with no barrier, which may be too easy, the precursor alone first goes on depositing at 300 °C in rev-vdW-DF2. Only bare C atoms and chains become graphite, so any other fragments can jam the face, and delay that by over 100 K. Growth counts as self-limited at 450 to 525 °C in rev-vdW-DF2; 525 to 600 °C in r²SCAN+rVV10; 450 to 525 °C in optB88-vdW, but may not be saturated, since at up to 100 K less the deposit rises steeply with a longer dose. In rev-vdW-DF2 at 275 to 400 °C a dose converts or removes nearly all of the main solid in the one layer within reach, so with a deeper reach it might go on.", "rev-vdW-DF2": {"outcomes": {"50 °C": "no growth of TaN", "75 °C": "no growth of TaN, with solid C favoured", "100 to 225 °C": "no growth of TaN", "250 °C": "self-limited growth, off the film's composition", "275 to 350 °C": "self-limited growth; a dose converts or removes nearly all of the main solid within reach, so the amounts may depend on that assumed depth", "375 to 425 °C": "growth; a dose converts or removes nearly all of the main solid within reach, so the amounts may depend on that assumed depth; the deposit rises steeply with a longer dose of Ta(CH3)3Cl2, to several layers", "450 to 475 °C": "self-limited growth; a dose converts or removes nearly all of the main solid within reach, so the amounts may depend on that assumed depth; the precursor by itself deposits more if its residues can form Ta2C", "500 °C": "self-limited growth; a dose converts or removes nearly all of the main solid within reach, so the amounts may depend on that assumed depth; the precursor by itself deposits more if its residues can form TaC", "525 to 650 °C": "self-limited growth; a dose converts or removes nearly all of the main solid within reach, so the amounts may depend on that assumed depth"}, "°C": [100, 150, 200, 250, 300, 350, 400], "Ta in a cycle": [0, 0, 0.054, 1.3, 2.5, 6.6], "N in a cycle": [0, 0.0053, 0.084, 0.53, 1.5, 2.7, 6.7], "Ta from the precursor alone, with no sink for its carbon": [0, 0, 0, 0, 0.039, 0.46, 0.88], "Ta from the precursor alone, if its residues can form solids, and its carbon graphite, with no barrier": [0, 0, 0, 0, 0.46, 1.5, 7.1], "atoms a nm² in a cycle with longer doses of Ta(CH3)3Cl2": {"350 °C": {"times as long": [1, 10, 100], "Ta": [2.5, 5.8, 29], "N": [2.7, 6.2, 33]}, "375 °C": {"times as long": [1, 10, 100], "Ta": [4.0, 13, 94], "N": [4.2, 14, 110]}, "400 °C": {"times as long": [1, 10, 100], "Ta": [6.6, 30, 240], "N": [6.7, 31, 280]}}, "C left in broken ligands by its first dose": [5.3, 6.2, 8.6, 9.3, 9.2, 7.9, 7.2], "at_225_°C_where_the_cycles_give_no_growth": {"left_on_each_nm2": {"H*": 3.7, "NH*": 3.5, "TaNCl2*": 2.5, "Cl*": 1.1}, "most_limiting_step": "NH3* + NH* → 2 NH2*, in the dose and purge of NH3. Its barrier on the bare face is 0.72 eV. Made ten times faster both ways, it raises the growth a few cycles later from 0.1 to 0.39, the most of 42 tried that pile up no residue. Over the last 20 of 200 more cycles the mean growth is 0.21 with that haste, and 0.1 without."}}, "r²SCAN+rVV10": {"outcomes": {"50 to 200 °C": "no growth of TaN", "225 to 300 °C": "self-limited growth, off the film's composition", "325 °C": "self-limited growth", "350 to 400 °C": "self-limited growth; a dose converts or removes nearly all of the main solid within reach, so the amounts may depend on that assumed depth", "425 to 500 °C": "growth; a dose converts or removes nearly all of the main solid within reach, so the amounts may depend on that assumed depth; the deposit rises steeply with a longer dose of Ta(CH3)3Cl2, to several layers", "525 to 550 °C": "self-limited growth; a dose converts or removes nearly all of the main solid within reach, so the amounts may depend on that assumed depth; the precursor by itself deposits more if its residues can form Ta2C", "575 to 650 °C": "self-limited growth; a dose converts or removes nearly all of the main solid within reach, so the amounts may depend on that assumed depth"}, "°C": [100, 150, 200, 250, 300, 350, 400], "Ta in a cycle": [0, 0, 0.022, 0.41, 0.97, 1.6, 3.1], "N in a cycle": [0.033, 0, 0.035, 0.62, 1.4, 1.9, 3.2], "Ta from the precursor alone, with no sink for its carbon": [0.0097, 0, 0, 0, 0, 0.066, 0.45], "Ta from the precursor alone, if its residues can form solids, and its carbon graphite, with no barrier": [0.0097, 0, 0, 0, 0, 0.85, 1.5], "atoms a nm² in a cycle with longer doses of Ta(CH3)3Cl2": {"400 °C": {"times as long": [1, 10, 100], "Ta": [3.1, 6.2, 34], "N": [3.2, 6.3, 42]}}, "C left in broken ligands by its first dose": [5.2, 5.7, 6.8, 9.1, 9.3, 9.1, 7.8], "at_200_°C_where_the_cycles_give_no_growth": {"left_on_each_nm2": {"H*": 5.3, "TaNCl2*": 3.1, "NH*": 2.8, "NHN*": 1.6}, "most_limiting_step": "NH3* → NH3(g), in the dose and purge of H2. Its barrier on the bare face is 1.84 eV. Made ten times faster both ways, it raises the growth a few cycles later from 0.022 to 0.06, the most of 38 tried that pile up no residue. Over the last 20 of 200 more cycles the mean growth is 0.052 with that haste, and 0.022 without."}}, "optB88-vdW": {"outcomes": {"50 to 75 °C": "no growth of TaN", "100 °C": "no growth of TaN, with solid C favoured", "125 to 200 °C": "no growth of TaN", "225 to 325 °C": "self-limited growth, off the film's composition", "350 to 425 °C": "growth; a dose converts or removes nearly all of the main solid within reach, so the amounts may depend on that assumed depth; the deposit rises steeply with a longer dose of Ta(CH3)3Cl2, to several layers", "450 °C": "self-limited growth; a dose converts or removes nearly all of the main solid within reach, so the amounts may depend on that assumed depth", "475 to 500 °C": "self-limited growth; a dose converts or removes nearly all of the main solid within reach, so the amounts may depend on that assumed depth; the precursor by itself deposits more if its residues can form Ta2C", "525 to 650 °C": "self-limited growth; a dose converts or removes nearly all of the main solid within reach, so the amounts may depend on that assumed depth"}, "°C": [100, 150, 200, 250, 300, 350, 400], "Ta in a cycle": [0, 0, 0.012, 0.4, 0.83, 1.9, 9.6], "N in a cycle": [0, 0, 0.021, 0.66, 1.3, 2.7, 13], "Ta from the precursor alone, with no sink for its carbon": [0, 0, 0, 0, 0.094, 0.28, 0.26], "Ta from the precursor alone, if its residues can form solids, and its carbon graphite, with no barrier": [0, 0, 0, 0, 1.1, 2.0, 18], "atoms a nm² in a cycle with longer doses of Ta(CH3)3Cl2": {"325 °C": {"times as long": [1, 10, 100], "Ta": [1.2, 3.6, 17], "N": [1.9, 5.6, 28]}, "350 °C": {"times as long": [1, 10, 100], "Ta": [1.9, 9.6, 64], "N": [2.7, 15, 100]}, "375 °C": {"times as long": [1, 10, 100], "Ta": [3.9, 24, 180], "N": [5.4, 38, 300]}, "400 °C": {"times as long": [1, 10, 100], "Ta": [9.6, 43, 330], "N": [13, 67, 540]}}, "still_changing_in_the_last_cycle": "50 °C", "C left in broken ligands by its first dose": [5.4, 6.4, 8.1, 9.3, 8.9, 7.4, 7.2], "at_200_°C_where_the_cycles_give_no_growth": {"left_on_each_nm2": {"H*": 4.2, "NH*": 3.4, "TaNCl2*": 3.1, "N*": 0.41}, "most_limiting_step": "NH3* → NH3(g), in the dose and purge of H2. Its barrier on the bare face is 1.72 eV. Made ten times faster both ways, it raises the growth a few cycles later from 0.012 to 0.11, the most of 33 tried that pile up no residue. Over the last 20 of 200 more cycles the mean growth is 0.096 with that haste, and 0.012 without."}}, "RPBE": {"outcomes": {"50 to 75 °C": "no growth of TaN, with solid C favoured", "100 °C": "no growth of TaN, with solid TaC favoured", "125 to 300 °C": "no growth of TaN", "325 to 400 °C": "no growth of TaN; a dose converts or removes nearly all of the main solid within reach, so the amounts may depend on that assumed depth", "425 to 650 °C": "self-limited growth; a dose converts or removes nearly all of the main solid within reach, so the amounts may depend on that assumed depth"}, "°C": [100, 150, 200, 250, 300, 350, 400], "Ta in a cycle": [0.0058, 0.058, 0.054, 0.053, 0.085, 0.1, 0.13], "N in a cycle": [0.0067, 0.058, 0.098, 0.087, 0.12, 0.11, 0.13], "Ta from the precursor alone, with no sink for its carbon": [0.01, 0, 0, 0, 0, 0.0052, 0.011], "Ta from the precursor alone, if its residues can form solids, and its carbon graphite, with no barrier": [0.01, 0, 0, 0, 0, 0.034, 0.11], "earlier_cycles_that_did_grow_where_the_last_doesn't,_if_ten_or_more": {"400 °C": 10}, "C left in broken ligands by its first dose": [4.1, 3.0, 2.6, 2.4, 2.3, 2.3, 2.3], "at_400_°C_where_the_cycles_give_no_growth": {"left_on_each_nm2": {"N*": 3.5, "Cl*": 2.7, "CH*": 0.47, "C*": 0.06}, "most_limiting_step": "Cl* + H* → HCl(g), in the dose and purge of Ta(CH3)3Cl2. Its barrier on the bare face is 2.86 eV. Made ten times faster both ways, it raises the growth a few cycles later from 0.13 to 0.26, the most of 41 tried that pile up no residue. Over the last 20 of 200 more cycles the mean growth is 0.27 with that haste, and 0.13 without."}}, "rev-vdW-DF2, if every adsorbate crowds every other": {"50 to 100 °C": "no growth of TaN", "125 °C": "no growth of TaN, with solid C favoured", "150 to 175 °C": "no growth of TaN", "200 °C": "self-limited growth", "225 to 275 °C": "self-limited growth, off the film's composition", "300 °C": "self-limited growth", "325 to 350 °C": "self-limited growth, with solid C favoured; a dose converts or removes nearly all of the main solid within reach, so the amounts may depend on that assumed depth", "375 °C": "unlimited growth, with solid C favoured; a dose converts or removes nearly all of the main solid within reach, so the amounts may depend on that assumed depth", "400 to 425 °C": "growth; a dose converts or removes nearly all of the main solid within reach, so the amounts may depend on that assumed depth; the deposit rises steeply with a longer dose of Ta(CH3)3Cl2, to several layers", "450 to 525 °C": "unlimited growth, with solid C favoured; a dose converts or removes nearly all of the main solid within reach, so the amounts may depend on that assumed depth", "550 °C": "unlimited growth, off the film's composition, with solid C favoured", "575 to 650 °C": "self-limited growth, off the film's composition"}, "rev-vdW-DF2, if a metal atom can join or leave the film with one halogen, as at a kink": {"50 °C": "no growth of TaN, with solid C favoured", "75 to 175 °C": "no growth of TaN", "200 to 250 °C": "self-limited growth, off the film's composition", "275 to 350 °C": "self-limited growth; a dose converts or removes nearly all of the main solid within reach, so the amounts may depend on that assumed depth", "375 to 425 °C": "growth; a dose converts or removes nearly all of the main solid within reach, so the amounts may depend on that assumed depth; the deposit rises steeply with a longer dose of Ta(CH3)3Cl2, to several layers", "450 to 475 °C": "self-limited growth; a dose converts or removes nearly all of the main solid within reach, so the amounts may depend on that assumed depth; the precursor by itself deposits more if its residues can form Ta2C", "500 °C": "self-limited growth; a dose converts or removes nearly all of the main solid within reach, so the amounts may depend on that assumed depth; the precursor by itself deposits more if its residues can form TaC", "525 to 650 °C": "self-limited growth; a dose converts or removes nearly all of the main solid within reach, so the amounts may depend on that assumed depth"}}, "one_simulated_cycle": {"about": "Cycle 10 of rev-vdW-DF2's simulation at 350 °C, on each nm². Only the largest amounts are given.", "doses": [{"dose": "Ta(CH3)3Cl2", "gases_given_off_less_taken_up": {"H2(g)": 5.8, "HCl(g)": 4.8, "Ta(CH3)3Cl2(g)": -2.5, "C2H2(g)": 0.97, "CH4(g)": 0.021, "C2H4(g)": 0.016, "TaCl5(g)": 0.0096}, "left_after_its_purge": {"C2*": 2.4, "CH2*": 2.4, "H*": 1.8, "N*": 1.4, "Cl*": 0.59}, "change_in_solids": {"TaN(s)": 4.3, "Ta5N6(s)": -0.3, "Ta4N5(s)": -0.047}}, {"dose": "NH3", "gases_given_off_less_taken_up": {"H2(g)": 1000, "NH3(g)": -670, "N2(g)": 330, "HCl(g)": 0.26, "CH4(g)": 0.14, "C2H2(g)": 0.025}, "left_after_its_purge": {"N*": 3.6, "C2*": 3.3, "H*": 0.87, "Cl*": 0.33}, "change_in_solids": {"TaN(s)": -9.6, "Ta5N6(s)": 1.7, "Ta3N5(s)": 0.16, "Ta4N5(s)": 0.14}}, {"dose": "H2", "gases_given_off_less_taken_up": {"H2(g)": -13, "CH4(g)": 5.2, "NH3(g)": 1.6, "C2H4(g)": 0.14, "N2(g)": 0.014}, "left_after_its_purge": {"N*": 3.6, "CH*": 1.5, "H*": 0.66, "Cl*": 0.33}, "change_in_solids": {"TaN(s)": 7.2, "Ta5N6(s)": -1.3, "Ta3N5(s)": -0.15, "Ta4N5(s)": -0.071}}]}, "simulated_window_up_to_400_°C": {"rev-vdW-DF2": "275 to 350 °C", "r²SCAN+rVV10": "325 to 400 °C", "optB88-vdW": "none", "RPBE": "none", "agreement": "The functionals disagree on whether there is one.", "rev-vdW-DF2, if every adsorbate crowds every other": "200 and 300 °C", "rev-vdW-DF2, if a metal atom can join or leave the film with one halogen, as at a kink": "275 to 350 °C", "what the precursor's own deposition leaves of each window if its carbon can also become graphite with no barrier": {"rev-vdW-DF2": "275 °C", "r²SCAN+rVV10": "325 °C"}, "caveat": "Within rev-vdW-DF2's window, a long dose of the precursor by itself favours solid C. It might go on decomposing on that solid, which the model can't show, so a real window may end far lower.", "solids_within_a_cycle": "At 350 °C rev-vdW-DF2 favours solid C after Ta(CH3)3Cl2, by 1.83 eV an atom; and C after NH3, by 1.28 eV an atom. The model keeps such atoms on top, for another dose to remove, so a real film may be less pure, or that solid.", "self-limited growth, without the window's other conditions": {"rev-vdW-DF2": "250 to 350 °C", "r²SCAN+rVV10": "225 to 400 °C", "optB88-vdW": "225 to 325 °C", "RPBE": "none"}}}